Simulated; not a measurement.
{"formula": "Nb4Mn2In5", "space_group": "P2/m", "property": "magnetic ground state among collinear orders", "method": {"name": "r²SCAN", "program": "dft", "known_error": "On metals of V to Ni other than oxides and halides in our tests, it told rightly whether a magnet has a net moment or is an antiferromagnet in 82 of 96, made strong magnets' net moments 14% too large on average, and gave moments to 13 of 22 that have no magnetic order. Its competing phases and elements may have used any of our builds. Put on one zero, their energies agreed within 0.13 meV per atom in nine of ten, but about one magnetic run in fifty ended in another state."}, "notes": ["The moments are spins alone, and a site's is that within a sphere whose radius is about 0.4 of its atom's shortest bond.", "A label such as Nb1 counts that element's sites, in the structure's order.", "Plain r²SCAN's moments in the antiferromagnetic metals that we tested were about right where the measured ones are large, but 1 to 2 μB too high where those are about 2 μB or less. Plain r²SCAN also gives moments, small or large, to many metals that have no magnetic order."], "caution": "Some of these results are doubtful; see the notes after them.", "values": {"magnetic_order": "antiferromagnetic", "kind_of_order_is_decided_in_this_method": true, "net_moment_μB_per_formula_unit": 0.0, "site_moments_μB": {"Nb1": [0.36, -0.36], "Nb2": [0.38, -0.38], "Mn": [1.83, -1.83]}, "list_of_orders": [{"order": "the ground state's order (spins opposed in none of the Mn–Mn pairs at 2.55 Å, none at 3.16 Å, none at 6.74 Å and all at 6.92 Å)", "energy_meV_per_magnetic_atom": -11.4}, {"order": "spins opposed in none of the Mn–Mn pairs at 2.55 Å, none at 3.16 Å, all at 6.74 Å and none at 6.92 Å", "energy_meV_per_magnetic_atom": -4.1}, {"order": "parallel spins", "energy_meV_per_magnetic_atom": 0}, {"order": "spins opposed in none of the Mn–Mn pairs at 2.55 Å, none at 3.16 Å, all at 6.74 Å and all at 6.92 Å", "energy_meV_per_magnetic_atom": 3.4}, {"order": "spins opposed in all of the Mn–Mn pairs at 2.55 Å, none at 3.16 Å, all at 6.74 Å and all at 6.92 Å", "energy_meV_per_magnetic_atom": 44}]}, "structure": {"cell": {"a": 7.356, "b": 3.164, "c": 8.952, "beta": 95.56}, "sites": [["Nb", "2m", 0.2967, 0, 0.5633], ["Nb", "2m", 0.3123, 0, 0.1615], ["Mn", "2n", 0.4247, 0.5, 0.3657], ["In", "1b", 0, 0.5, 0], ["In", "2n", 0.0388, 0.5, 0.3347], ["In", "2n", 0.3454, 0.5, 0.8614]], "relaxed_in": "r²SCAN", "starting_structure": "a calculated one from the Alexandria database"}, "ground_state": {"method": "r²SCAN", "program": "dft", "energy_above_hull_meV_per_atom": 107}, "notes_on_the_results": {"notes": ["By their coarse meshes of k-points, the list's energies can be several meV off.", "Spins are parallel out to 6.82 Å, and opposed in all of the Mn–Mn pairs at 6.91 Å and in all at 7.36 Å. The spins form (1 0 −2) layers 1.5 to 2.4 Å apart, two up and two down.", "This is the lowest state found from 23 collinear starts. The list's distances and energies, per Mn, are from rougher runs with fewer k-points, on the structure relaxed from parallel spins. With the two compared states relaxed and with the full k-points, this state lies 12.2 meV per Mn below parallel spins. The list leaves out further states, from +23 up."]}}